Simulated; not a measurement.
{"formula": "Sn3Te2Cl2", "space_group": "C2/m", "property": "spin–orbit splittings at the band edges", "method": {"name": "r²SCAN with spin–orbit coupling", "program": "dft", "known_error": "In our tests on 11 semiconductors with no atom heavier than tellurium, r²SCAN's split-off energies were typically 5% under the measured ones (in Carrier and Wei, arXiv:cond-mat/0403409), while its gaps are usually too narrow, and its spin splittings have had only one test against measurement (Sakano et al., arXiv:1205.3005)."}, "notes": ["The bands, and so the gap, were made self-consistent with spin–orbit coupling, with no atom moved.", "The crystal has an inversion, which with time reversal keeps every level twofold, so no band's spins are split.", "Coordinates of k are in the reciprocal axes of the conventional cell."], "caution": "Some of these results are doubtful; see the notes after them.", "structure": {"cell": {"a": 15.903, "b": 4.246, "c": 6.508, "beta": 96.83}, "sites": [["Sn", "2a", 0, 0, 0], ["Sn", "4i", 0.2624, 0, 0.7892], ["Te", "4i", 0.1394, 0, 0.3862], ["Cl", "4i", 0.4106, 0, 0.1609]], "relaxed_in": "r²SCAN+rVV10", "starting_structure": "a guess, made by putting other elements into a known structure and scaling its cell"}, "values": {"r²SCAN_gap_without_the_coupling_eV": 0.19, "r²SCAN_gap_with_the_coupling_eV": 0.11, "valence_top_at": "near k = (0.58, 0, 0.16)", "conduction_bottom_at": "zone-boundary point k = (1, 0, −0.5)", "valence_spin_splitting_meV": 0, "valence_spin_splitting_coefficient_α_eV_Å": 0, "conduction_spin_splitting_meV": 0, "conduction_spin_splitting_coefficient_α_eV_Å": 0}, "ground_state": {"method": "r²SCAN+rVV10", "program": "dft", "energy_above_hull_meV_per_atom": 56, "magnetic_order": "none"}, "notes_on_the_results": {"notes": ["In so narrow a gap the coupling may have inverted the bands, which this calculation doesn't check.", "Without the coupling, neither edge is a threefold level that lies clear of the other bands, so no split-off energy is given.", "The remaining notes are on the crystal's structure and ground state.", "The crystal's relaxation moved far from the starting structure.", "In r²SCAN+rVV10, a gap as narrow as this crystal's is often half the real one, or less."]}, "run_times": {"this_property": ["r²SCAN single point, 2 runs (7 atoms): 7 s (48 k-points) and 11 s (200 k-points) on 4 vCPUs (Intel Xeon).", "r²SCAN single point with band energies (7 atoms, 135 k-points, bands at 174 k-points): 7 s on 16 vCPUs (Intel Xeon).", "r²SCAN single point with band energies, 3 runs (7 atoms, 135 k-points): from 14 s (bands at 25 k-points) to 20 s (bands at 49 k-points) on 4 vCPUs (Intel Xeon), summing to 49 s.", "r²SCAN+SOC single point with band energies (7 atoms, 80 k-points, with a search for the band edges over many further k-points): 7 s on 16 vCPUs (AMD EPYC).", "Together these used 8.2 vCPU-minutes."]}}